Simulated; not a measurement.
{"formula": "Ba5Sr2Ca4", "space_group": "C2/m", "property": "electric field gradients and quadrupole couplings", "method": {"name": "r²SCAN", "program": "dft", "known_error": "In our tests on 74 crystals, none a known magnet or with a U, 83 quadrupole couplings lay typically 10% from the measured ones, but small ones can be far off, and in four salts with nearly degenerate d orbitals Fe's Mössbauer splittings were mostly 1.6 to 3 times too large."}, "notes": ["The gradients are for atoms at rest. Vzz is the tensor's principal value of largest size. A coupling is the size of eQVzz/h, for the isotope's tabulated quadrupole moment Q (Stone, IAEA, INDC(NDS)-0833, 2021). A site's number counts its element's sites in the structure's order.", "The gradients are those of the magnetic state, whose order, uneven filling of the orbitals or slight distortion can give a site a gradient or an asymmetry that the structure's symmetry forbids. Where it makes a site's atoms differ, the largest is given. An NQR line leaves out the hyperfine field of that order, which would split it."], "caution": "Some of these results are doubtful; see the notes after them.", "values": {"sites": {"Ba1": {"Vzz_1e21_V_per_m2": 5.13, "asymmetry": 0.28, "Vzz_axis": "along b", "isotope": "137Ba", "quadrupole_coupling_size_MHz": 29.2, "highest_NQR_line_MHz": 14.8}, "Ba2": {"Vzz_1e21_V_per_m2": 3.26, "asymmetry": 0.76, "Vzz_axis": "along b", "isotope": "137Ba", "quadrupole_coupling_size_MHz": 18.6, "highest_NQR_line_MHz": 10.2}, "Ba3": {"Vzz_1e21_V_per_m2": 2.6, "asymmetry": 0.59, "Vzz_axis": "along b", "isotope": "137Ba", "quadrupole_coupling_size_MHz": 14.8, "highest_NQR_line_MHz": 7.84}, "Sr": {"Vzz_1e21_V_per_m2": -1.26, "asymmetry": 0.47, "isotope": "87Sr", "quadrupole_coupling_size_MHz": 9.31, "highest_NQR_line_MHz": 1.52}, "Ca1": {"Vzz_1e21_V_per_m2": -0.69, "asymmetry": 0.54, "isotope": "43Ca", "quadrupole_coupling_size_MHz": 0.681, "highest_NQR_line_MHz": 0.141}, "Ca2": {"Vzz_1e21_V_per_m2": -0.26, "asymmetry": 0.91, "isotope": "43Ca", "quadrupole_coupling_size_MHz": 0.255, "highest_NQR_line_MHz": 0.05}}}, "structure": {"cell": {"a": 29.327, "b": 4.142, "c": 10.298, "beta": 96.89}, "sites": [["Ba", "2a", 0, 0, 0], ["Ba", "4i", 0.3164, 0, 0.5209], ["Ba", "4i", 0.3637, 0, 0.9309], ["Sr", "4i", 0.0856, 0, 0.698], ["Ca", "4i", 0.2247, 0, 0.8348], ["Ca", "4i", 0.4589, 0, 0.6376]], "relaxed_in": "r²SCAN", "starting_structure": "a calculated one from the Alexandria database"}, "ground_state": {"method": "r²SCAN", "program": "dft", "energy_above_hull_meV_per_atom": 81, "magnetic_order": "ferrimagnetic"}, "notes_on_the_results": {"notes": ["At Sr, Ca1 and Ca2, a coarser mesh of k-points may change the gradient by up to a quarter, or by 0.04 × 10²¹ V/m² where it is small.", "Where the asymmetry is near 1, Vzz's sign and axis say little.", "The remaining notes are on the crystal's structure and ground state.", "DFT often gives a metal weak moments that the real one lacks, so this one's may not be real."]}, "run_times": {"this_property": ["r²SCAN single point with electric field gradients, 3 runs (11 atoms, spin-polarised): from 11 min (192 k-points) to 1.7 h (360 k-points) on 16 vCPUs, summing to 2.8 h."]}}